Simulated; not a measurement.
{"formula": "La2CoGaC", "space_group": "P4/mmm", "property": "plasma frequency and Fermi velocity", "method": {"name": "r²SCAN", "program": "The DFT code and BoltzTraP2 26.3.1", "known_error": "In our tests on 28 metals, its plasma frequencies missed the measured ones by 13% in the median and were mostly too high, most of all in the magnets Fe and FeSn, at 1.7 and 2.6 times the measured."}, "notes": ["BoltzTraP2 interpolated the bands from 641 irreducible k-points. The sums over the Fermi surface are at 300 K, without spin–orbit coupling. The plasma frequency is Drude's, unscreened. All electrons are taken to have one mean free path λ, which isn't calculated. Correlations that make electrons heavier are left out.", "These are the figures of the magnetic order that is given, and can change much with that order.", "The remaining notes are on the crystal's structure and ground state.", "r²SCAN puts the magnetic metals Cr, Fe and Co too low in energy beside many of their compounds, so one that has been made can seem unstable, most of all where that element is among its competing phases.", "r²SCAN can give a metal moments that are too large, or that the real one lacks, and can choose the wrong order."], "structure": {"cell": {"a": 5.416, "c": 3.653}, "sites": [["La", "2e", 0, 0.5, 0.5], ["Co", "1a", 0, 0, 0], ["Ga", "1c", 0.5, 0.5, 0], ["C", "1b", 0, 0, 0.5]], "relaxed_in": "r²SCAN", "starting_structure": "a calculated one from the Alexandria database"}, "values": {"plasma_frequency_eV": 2.57, "rms_fermi_velocity_1e5_m_per_s": 3.66, "resistivity_times_mean_free_path_1e-16_ohm_m2": 30.6, "lowest_plasma_frequency_eV": 2.33, "highest_plasma_frequency_eV": 2.68, "resistivity_times_mean_free_path_along_best_axis_1e-16_ohm_m2": 29.7, "resistivity_times_mean_free_path_along_worst_axis_1e-16_ohm_m2": 32.5}, "ground_state": {"method": "r²SCAN", "program": "dft", "energy_above_hull_meV_per_atom": 66, "magnetic_order": "antiferromagnetic"}, "notes_on_the_results": {"notes": ["The plasma frequency is 2.68 eV in the ab plane and 2.33 along c, with a root mean square of 2.57. On their own k-mesh, these sums have 0.40 states per eV and atom at the Fermi level.", "The resistivity times λ is 29.7 × 10⁻¹⁶ Ω m² in the ab plane and 32.5 along c, with a harmonic mean of 30.6."]}, "run_times": {"this_property": ["r²SCAN single point with band energies, 7 runs (10 atoms, 8×8×8 k-mesh, spin-polarised): from 12 s (bands at 40 k-points) to 64 s (bands at 320 k-points) on 16 vCPUs, summing to 3.6 min.", "BoltzTraP2, band interpolation and Boltzmann transport, 4 runs (10 atoms): from 3 s (12 bands, 40 irreducible k-points) to 8 s (14 bands, 641 irreducible k-points) on 4 vCPUs (AMD EPYC), summing to 22 s.", "Together these used 59 vCPU-minutes."]}}